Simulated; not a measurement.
{"formula": "Sr2Pd4AgSn3", "space_group": "P-4m2", "property": "optical response and colour of a metal", "method": {"name": "r²SCAN", "program": "dft", "known_error": "In our tests on 21 metals, its reflectance near 633 nm missed the measured one by 4 percentage points in the median, but by 19 to 28 in copper, TiN and AuAl₂, and in an earlier test by 38 in VN."}, "notes": ["The spectrum is that of independent particles, without local fields or spin–orbit coupling. The free electrons' damping isn't calculated, but taken as 0.1 eV. The transitions between bands are smeared by 0.1 eV, and their lifetimes, which would smooth peaks and dips, are left out.", "A reflectance is a flat surface's at normal incidence, and the colour is that of its mirror reflection in daylight. They and ε are means over polarisations. The film is free-standing and has that mean ε, and the sunlight is AM1.5G. The sphere is far smaller than the wavelength, and a value for a range is a mean over photon energy.", "The lowest plasmon is taken as the first energy at which ε₁ rises through zero with an ε₂ under 2, or under 5 if that zero is sharp. The strongest peak of energy loss can lie far higher. Over 8 eV ε₁ often grazes zero, so the plasmon can be many eV wide, and another zero could have counted. Its energy hasn't been tested against measurement."], "values": {"unscreened_plasma_energy_of_free_electrons_eV": 4.82, "least_unscreened_plasma_energy_over_polarisations_eV": 3.7, "polarisation_of_plasmon_and_onset": "across c", "lowest_plasmon_eV": 11.41, "interband_onset_eV": null, "reflectance_percent": {"450 nm": 45, "550 nm": 57, "633 nm": 67, "650 nm": 68}, "permittivity_at_633_nm": {"ε1": -8.7, "ε2": 8.3}, "interband_ε2": {"0.5 eV": 67, "0.75 eV": 49, "1 eV": 26, "1.25 eV": 20, "1.5 eV": 14, "2 eV": 7.6, "3 eV": 6.5, "5 eV": 5.0}, "plasmonic_quality_−ε1/ε2_at_633_nm": 1.1, "colour_CIELAB": {"L*": 80, "a*": 7, "b*": 13, "C*": 15}, "sunlight_absorbed_by_an_opaque_piece_percent": 34, "daylight_through_a_10_nm_film_percent": 50, "width_of_hyperbolic_range_eV": 0.0, "absorption_of_a_small_sphere_in_water_um2_per_um3": {"400 to 700 nm": 34, "700 to 1350 nm": 5.4}, "mean_interband_ε2_from_800_to_2500_nm": 32}, "structure": {"cell": {"a": 4.588, "c": 10.86}, "sites": [["Sr", "2g", 0, 0.5, 0.2524], ["Pd", "1a", 0, 0, 0], ["Pd", "1b", 0.5, 0.5, 0], ["Pd", "2g", 0, 0.5, 0.6346], ["Ag", "1c", 0.5, 0.5, 0.5], ["Sn", "1d", 0, 0, 0.5], ["Sn", "2g", 0, 0.5, 0.8764]], "relaxed_in": "r²SCAN", "starting_structure": "a calculated one from the Alexandria database"}, "ground_state": {"method": "r²SCAN", "program": "dft", "energy_above_hull_meV_per_atom": 8, "magnetic_order": "none"}, "notes_on_the_results": {"notes": ["The free electrons' plasma energy is 4.82 eV (5.3 across c and 3.7 along c). The plasmon is given for light polarised across c, where the crystal conducts best. That polarisation's ε₁ first rises through zero at 4.19 eV, but with an ε₂ of 4.4 that is too damped to count as a plasmon. With such a loss a zero counts only if its width is under a fifth of its energy, and this one's width is 4.02 eV. The lowest zero that is sharp, or has little loss, is the plasmon at 11.41 eV.", "Up to 8 eV, the mean ε₂ of the transitions between bands has local peaks of 7.6 at 2.7 eV and 5.7 at 4.6 eV. For light polarised across c, the ε₂ of the transitions between bands is already over 1 at 0.3 eV, the lowest energy that is looked at, so no onset is given. A clear window, in which it stays under 1 just above the plasmon, is looked for only where the plasmon lies under 5 eV.", "At 633 nm, by axis, ε is −7.3 + 8.8i across c and −12 + 7.2i along c. Depending on the polarisation, it reflects 62% across c and 76% along c, a contrast of 13 points by the unrounded values.", "The absorption of a small sphere of it in water has no strong, clear peak between 0.5 and 5 eV. The sphere's plasmon needs ε₁ near −3.5 and a small ε₂.", "From 4.74 eV to 5.47 eV, ε₁ is negative for one polarisation and positive for another, and that is the widest of several such stretches. But to count as hyperbolic it has to be larger in size than ε₂ in both, and no such range is 0.05 eV wide. Within that stretch it comes nearest at 5.15 eV, where ε is 0.56 + 4.8i across c and −0.63 + 5.5i along c."]}, "run_times": {"this_property": ["r²SCAN single point with independent-particle optics (10 atoms, 256 k-points, 128-point k-mesh for the optics, 176 bands, k·p interpolation between the k-points): 2.6 min on 4 vCPUs (AMD EPYC)."]}}